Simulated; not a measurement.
{"formula": "ZnO", "space_group": "P6_3mc", "property": "elastic stiffness", "method": {"name": "r²SCAN, from the stresses under strains of about 1% with the atoms relaxed, at 0 K", "program": "dft", "known_error": "In our tests of r²SCAN on semiconductors and insulators without moments, the bulk modulus was typically 6% from the measured one (167 crystals), and the shear modulus 4%, mostly too high (57)."}, "notes": ["The constants are the independent ones, in Voigt's notation, with x along a and y in the plane of a and b.", "The first three moduli are a polycrystal's, as Hill's means of Reuss's and Voigt's bounds, and they give the sound speeds and the Debye temperature. The hydrostatic bulk modulus is a single crystal's, in the limit of zero pressure. The minimum conductivity is Cahill's estimate of what vibrations alone would carry in the same solid fully disordered, at high temperature, and isn't the crystal's.", "An elastically stable crystal can still have unstable vibrations.", "The remaining notes are on the crystal's structure and ground state.", "A crystal with this formula and space group has been made, but this one began from another, predicted structure, and needn't have the same arrangement of atoms.", "The gap of an oxide of Zn, Cd, In or tetravalent Sn in r²SCAN is often half the real one."], "structure": {"cell": {"a": 3.223, "c": 20.989}, "sites": [["Zn", "2a", 0, 0, 0], ["Zn", "2b", "1/3", "2/3", 0.1251], ["Zn", "2b", "1/3", "2/3", 0.3749], ["Zn", "2b", "1/3", "2/3", 0.7501], ["O", "2a", 0, 0, 0.094], ["O", "2b", "1/3", "2/3", 0.2191], ["O", "2b", "1/3", "2/3", 0.469], ["O", "2b", "1/3", "2/3", 0.8439]], "relaxed_in": "r²SCAN", "starting_structure": "a calculated one from the Open Quantum Materials Database"}, "values": {"bulk_modulus_GPa": 150, "shear_modulus_GPa": 41.4, "young_modulus_GPa": 114, "poisson_ratio": 0.37, "elastically_stable": true, "elastic_constants_GPa": {"C11": 210, "C12": 134, "C13": 107, "C33": 236, "C44": 35.9}, "density_g_per_cm3": 5.73, "hydrostatic_bulk_modulus_GPa": 150, "bulk_modulus_bounds_GPa": [150, 150], "shear_modulus_bounds_GPa": [40.3, 42.4], "universal_anisotropy_index": 0.26, "bulk_over_shear_modulus": 3.63, "young_moduli_along_x_y_z_GPa": [116, 116, 169], "linear_compressibilities_along_x_y_z_per_TPa": [2.22, 2.22, 2.23], "longitudinal_sound_speed_km_per_s": 5.99, "transverse_sound_speed_km_per_s": 2.69, "mean_sound_speed_km_per_s": 3.03, "debye_temperature_K": 397, "minimum_lattice_thermal_conductivity_W_per_m_K": 1.2}, "measured": ["Measured on ZnO (wurtzite, P63mc): Debye temperature 400 K (300 K).", "Measured on ZnO (wurtzite, P63mc): Debye temperature 419.1 K (298 K, from elastic constants, Hill average of single-crystal elastic constants, ultrasonic pulse).", "Measured on ZnO (wurtzite, P63mc): Debye temperature 416 K (extrapolated to 0 K).", "Measured on ZnO (wurtzite, P63mc): Poisson's ratio 0.353 (single crystal, average computed from measured stiffnesses).", "Measured on ZnO (wurtzite, P63mc): Poisson's ratio 0.353 (Voigt average from measured single-crystal stiffnesses).", "Measured on ZnO (hexagonal, P63mc): Poisson's ratio 0.358 (polycrystal, 293 K).", "Measured on ZnO (wurtzite, P63mc): Young's modulus 124 GPa.", "Measured on ZnO (hexagonal, P63mc): Young's modulus 122 GPa (293 K, polycrystal average from single-crystal data).", "Measured on ZnO (hexagonal, P63mc): Young's modulus 122 GPa (polycrystal, 293 K).", "Measured on ZnO (hexagonal, P63mc): bulk modulus 143 GPa (293 K, polycrystal average from single-crystal data).", "Measured on ZnO (wurtzite, P63mc): bulk modulus 142.4 GPa.", "Measured on ZnO (zincite, P63mc): bulk modulus 139.4 GPa (polycrystal, 298 K, adiabatic, 99% dense, ultrasonic interferometry).", "Measured on ZnO (hexagonal, P63mc): density 5606 kg/m³ (293 K).", "Measured on ZnO (zincite, P63mc): density 5.6 g/cm³ (synthetic).", "Measured on ZnO (hexagonal, point group 6mm, P63mc): longitudinal speed of sound 6400 m/s, or 6.4 km/s (single crystal, extensional mode).", "Measured on ZnO (zincite, P63mc): longitudinal speed of sound 6.4 km/s.", "Measured on ZnO (wurtzite, P63mc): shear modulus 46.3 GPa (single crystal, 298 K, Hill average from single-crystal constants, ultrasonic pulse).", "Measured on ZnO (wurtzite, P63mc): shear modulus 45 GPa.", "Measured on ZnO (zincite, P63mc): shear modulus 44.2 GPa (polycrystal, 298 K, 99% dense, ultrasonic interferometry).", "Measured on ZnO (zincite, P63mc): transverse speed of sound 2.803 km/s (polycrystal, 298 K, 99% dense, ultrasonic interferometry).", "Measured on ZnO (wurtzite, P63mc): transverse speed of sound 2945 m/s."], "ground_state": {"method": "r²SCAN", "program": "dft", "energy_above_hull_meV_per_atom": 7, "magnetic_order": "none"}, "notes_on_the_results": {"notes": ["The remaining notes are on the crystal's structure and ground state.", "The crystal lies 7 meV per atom above another structure of this formula, a measured one (COD 2300450) in space group P6_3mc too but with its atoms arranged differently."]}, "run_times": {"this_property": ["r²SCAN relaxation in a fixed cell for the elastic constants, 5 runs (16 atoms, 162 k-points): from 8 s (1 step) to 21 s (5 steps) on 16 vCPUs (AMD EPYC), summing to 72 s."]}}